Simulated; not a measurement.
{"material": "amorphous Si₇₈Al₂₂ oxynitride with 64% N", "nominal_atomic_percent": {"Al": 9.05, "N": 37.68, "O": 21.2, "Si": 32.07}, "how_its_cells_were_made": "The learned potential PET-MAD-S 1.6 cooled 6 melts of about 99 atoms (starting temperature 3800 to 4400 K) at 85 to 97 K/ps, with its pressure corrected to DFT's, to 45% of their starting temperature, and then to 300 K in a few ps. VASP, in r²SCAN+rVV10 without spin, then relaxed each glass's atoms and volume at 0 K. Springs kept the hot anions from pairing. So fast a quench leaves more disorder than a real glass has, and the composition may really crystallise or unmix.", "cell": "Number 3 of 6. One cell's values scatter about the glass's.", "atoms_in_the_cell": {"Al": 9, "N": 39, "O": 21, "Si": 33}, "structure": {"method": "A learned potential's quench, last relaxed in r²SCAN+rVV10 by our DFT code.", "cubic_cell_side_angstrom": 10.484, "positions_angstrom": {"Al": [[9.66, 5.43, 7.13], [1.01, 3.31, 1.48], [9.16, 9.84, 8.16], [0.45, 4.24, 9.6], [4.86, 0.06, 0.26], [6.32, 3.38, 10.07], [5.23, 1.54, 7.75], [9.02, 0.5, 5.3], [9.08, 8.89, 1.19]], "N": [[0.26, 6.91, 6.62], [3.88, 6.47, 10.31], [6.13, 0.62, 9.41], [5.43, 6.96, 2.11], [4.72, 4.73, 7.74], [9.83, 6.35, 2.98], [8.87, 2.22, 5.99], [2.42, 8.06, 8.26], [5.22, 9.91, 6.89], [8.91, 1.14, 8.61], [9.86, 4.71, 5.3], [1.09, 8.71, 4.72], [10.24, 8.68, 9.04], [6.73, 7.55, 6.26], [3.29, 3.74, 5.08], [4.14, 0.54, 4.62], [7.47, 9.02, 8.3], [8.54, 6.43, 8.23], [5.12, 9.95, 1.98], [3.4, 4.91, 2.26], [7.78, 8.38, 2.47], [9.38, 7.18, 0.45], [0.59, 5.95, 8.98], [10.03, 9.82, 6.43], [5.41, 2.51, 6.09], [2.76, 7.71, 2.51], [7.83, 5.1, 1.58], [7.19, 6.12, 3.97], [4.62, 3.19, 0.28], [10.01, 4.27, 0.87], [2.33, 0.12, 6.44], [0.16, 0.75, 4.3], [4.13, 2.24, 2.96], [7.69, 2.48, 0.46], [0.23, 9.45, 1.93], [2.27, 8.78, 0.13], [3.49, 1.86, 8.38], [1.82, 3.25, 10.31], [1.89, 6.06, 4.41]], "O": [[0.77, 2.04, 7.31], [6.48, 2.89, 8.32], [2.38, 10.41, 2.62], [8.95, 7.92, 4.93], [5.81, 4.17, 2.65], [5.77, 8.75, 4.23], [4.68, 9.11, 9.57], [7.01, 4.84, 6.3], [3.4, 0.96, 0.43], [9.73, 3.83, 8.17], [0.44, 1.74, 1.83], [8.73, 3.06, 3.21], [4.75, 5.85, 5.34], [1.42, 0.23, 8.95], [2.46, 5.57, 7.04], [5.73, 7.1, 8.55], [7.48, 10.28, 5.36], [6.32, 5.08, 9.91], [8.32, 10.25, 0.38], [1.09, 4.09, 3.22], [3.52, 8.37, 5.25]], "Si": [[5.93, 9.62, 8.51], [3.26, 2.37, 10.05], [6.43, 9.13, 5.66], [9.74, 7.06, 9.3], [1.85, 8.94, 1.73], [0.3, 5.46, 4.07], [4.49, 3.55, 1.92], [6.36, 6.13, 5.43], [7.87, 1.03, 10.0], [5.08, 5.74, 9.18], [6.0, 3.8, 7.04], [7.23, 7.39, 7.88], [4.3, 2.31, 4.78], [9.64, 2.28, 7.57], [2.06, 1.15, 7.79], [9.35, 5.84, 1.39], [2.38, 7.7, 4.25], [3.74, 4.95, 6.34], [3.82, 6.52, 1.65], [1.52, 6.68, 7.73], [3.77, 9.89, 5.85], [0.97, 10.27, 5.46], [0.62, 0.44, 2.7], [6.05, 8.58, 2.62], [9.12, 3.32, 4.77], [3.41, 7.96, 9.66], [8.49, 3.52, 1.53], [6.51, 5.63, 2.49], [8.43, 7.25, 3.57], [4.02, 0.5, 2.9], [10.29, 8.21, 5.74], [1.33, 9.14, 9.21], [2.63, 4.66, 3.77]]}}, "density": {"method": "The volume that VASP's r²SCAN+rVV10 gave after the learned potential's quench.", "known_error": "It was 4% from the measured density (root mean square) in 45 oxide glasses and dense films.", "g_per_cm3": 2.96}, "thermal_conductivity": {"method": "Calculated by the harmonic theory of Allen and Feldman, in r²SCAN+rVV10 without spin, by our plane-wave PAW DFT code. That relaxed the cell's atoms again at its volume, to 0.003 eV/Å, and found its force constants by perturbation theory, at 500 eV and Γ. They were interpolated to 4×4×4 wavevectors, with the long-ranged forces of the Born charges. A mode's diffusivity sums its couplings to the others by the heat flux, and we gave that sum's delta function a Gaussian's standard deviation of 1.7 meV, which is four spacings of the lower half of the modes. The modes have Bose–Einstein statistics, and the structure is frozen at every temperature. Anharmonicity, the long free paths of sound waves, any electrons' heat and a film's interfaces are left out.", "known_error": "It usually reads low, and it failed its check on films. For about 55 bulk oxide glasses at room temperature, it gave a median 0.8 of the measured value, and 0.65 to 1.1 for eight in ten. About a quarter of those were measured as diffusivities, which we multiplied by our own heat capacities. For 19 oxide and nitride films the median was 0.8 too, but that range was 0.5 to 1.6, and it predicted the changes between one laboratory's films no better than assuming none. In–Zn and In–Ga–Zn oxides read 0.45 to 0.75, and no oxide of Hf or Zr could be checked. Other temperatures are nearly unchecked, and the cold values can be much lower still, as Si₃N₄'s was at 100 K.", "cautions": ["Some of these results are doubtful; see the notes after them."], "at_300_k_w_per_m_k": 1.34, "along_x_y_and_z_at_300_k_w_per_m_k": [1.25, 1.36, 1.42], "by_temperature_w_per_m_k": {"100 K": 0.503, "150 K": 0.808, "200 K": 1.04, "250 K": 1.21, "300 K": 1.34, "400 K": 1.52, "500 K": 1.62, "600 K": 1.69}, "notes_on_the_results": {"cautions": ["In this cell, halving or doubling the Gaussian changes the value at 100 K by 16%."]}}, "dielectric_response": {"method": "Perturbation theory in r²SCAN+rVV10 by our DFT code, on a shifted 2×2×2 mesh, with the ions' part from the harmonic modes at Γ. One soft mode can dominate that part in a cell.", "known_error": "These weren't themselves checked against measurements. In 356 oxide cells both constants were a median 2% above those of a method in VASP, whose static constant erred by about 25% against measured oxides. That one was 1.6 to 1.8 times too high for five of nine films with much La or Zr, and only 0.4 to 0.6 of the four highest measured constants, those of Nb₂O₅, SrTa₂O₆, LaLuO₃ and a bismuth borate.", "electronic_dielectric_constant": 3.53, "static_dielectric_constant": 7.76, "mean_born_charges_e": {"Al": 2.8, "N": -2.32, "O": -2.0, "Si": 3.26}}, "run_times": ["r²SCAN+rVV10 relaxation, perturbation theory with a field and Allen–Feldman sums in our DFT code (102 atoms): 359 s on 16 vCPUs (AMD EPYC)."]}